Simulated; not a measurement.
{"formula": "Ba3Pt2ScO9", "space_group": "P-3m1", "property": "band gap", "method": {"name": "HSE06, without phonons or spin–orbit coupling", "program": "dft", "known_error": "In our tests HSE06 and r²SCAN disagreed on which magnets are half-metals, as on Co₂MnSi and Co₂FeSi, and we have no test of one spin's gap against measurement."}, "notes": ["HSE06 exaggerates a metal's splitting of the spins, and can make a half-metal of one that really has no such gap, or no moments.", "The calculation keeps the crystal's symmetry, so it could miss a gap that needs orbitals or charges to order, or atoms to pair.", "Spin–orbit coupling, which is left out, can open a gap in a partly filled 4d or 5d shell.", "The remaining notes are on the crystal's structure and ground state.", "Without a U, r²SCAN can turn an insulating oxide or halide with moments into a metal.", "r²SCAN can give a metal moments that are too large, or that the real one lacks, and can choose the wrong order."], "caution": "The crystal's structure or ground state is in some doubt; see the notes after the results.", "structure": {"cell": {"a": 5.752, "c": 7.056}, "sites": [["Ba", "1a", 0, 0, 0], ["Ba", "2d", "1/3", "2/3", 0.328], ["Pt", "2d", "1/3", "2/3", 0.8313], ["Sc", "1b", 0, 0, 0.5], ["O", "3e", 0.5, 0, 0], ["O", "6i", 0.1713, 0.8287, 0.6709]], "relaxed_in": "r²SCAN", "starting_structure": "a calculated one from the Alexandria database"}, "values": {"band_gap_eV": 0.0, "gap_of_one_spin_eV": 2.41, "sizes_of_the_largest_moments_within_atomic_spheres_μB": {"Pt": 0.17, "O": 0.11}}, "ground_state": {"method": "r²SCAN", "program": "dft", "energy_above_hull_meV_per_atom": 57, "band_gap_eV": 0.0, "band_gap_with_spin_orbit_eV": 0.0, "magnetic_order": "ferromagnetic"}, "notes_on_the_results": {"notes": ["It is a half-metal in HSE06: the majority spin has a gap of 2.41 eV, with the Fermi level about 0.4 eV above the gap's lower edge.", "In r²SCAN it is a half-metal too.", "The remaining notes are on the crystal's structure and ground state.", "The Pt ions lie on a symmetry axis and, by a rough count from the net moment, may have their d level partly filled. Uniform strains that split it led to no clearly lower state, but no run started from a Jahn–Teller distortion that alternates from ion to ion. So r²SCAN could have missed a gap that needs such a distortion, or an order of the orbitals or charges.", "The ground state's Fermi level lies about 0.2 eV below a gap of about 0.9 eV, with 1 hole between them for every 15 atoms.", "The moments vanish in a run with spin–orbit coupling, so the magnetic order that is given may exist only without it."]}, "run_times": {"this_property": ["HSE06 single point with band energies (15 atoms, 100 k-points, bands at 6 k-points, spin-polarised): 70 s on 16 vCPUs (AMD EPYC).", "PBEsol+U single point (15 atoms, 18 k-points, spin-polarised): 7 s on 4 vCPUs (AMD EPYC).", "HSE06 single point (15 atoms, 100 k-points, spin-polarised): 47 s on 16 vCPUs (AMD EPYC).", "Together these used 32 vCPU-minutes."]}}